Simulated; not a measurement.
{"formula": "GeS2", "space_group": "P2_1/c", "property": "relaxed structure and ground state", "method": {"name": "r²SCAN", "program": "dft", "in_general": "The crystal is relaxed with density functional theory in a plane-wave PAW code, using r²SCAN, a meta-GGA functional, with spin. DFT starts from a learned potential's guess (PET-MAD or PET-OMat) where that lies near the starting structure, and from the starting structure too where the guess goes far. A few collinear magnetic orders are tried wherever a moment survives, and the relaxation keeps the starting symmetry unless such an order lowers it. All this is at 0 K, for perfectly ordered crystals, without zero-point energy, spin–orbit coupling, a Hubbard U or long-range dispersion forces."}, "values": {"volume_Å3_per_atom": 27.94, "density_g_per_cm3": 2.71, "formation_energy_eV_per_atom": -0.402, "cohesive_energy_eV_per_atom": 3.66, "band_gap_eV": 2.73, "least_direct_gap_eV": 2.73, "magnetic_order": "none"}, "structure": {"cell": {"a": 6.786, "b": 16.305, "c": 12.121, "beta": 91.03}, "sites": [["Ge", "4e", 0.1649, 0.1541, 0.2802], ["Ge", "4e", 0.1612, 0.6921, 0.779], ["Ge", "4e", 0.3401, 0.154, 0.7197], ["Ge", "4e", 0.3337, 0.5027, 0.713], ["S", "4e", 0.0854, 0.1714, 0.6046], ["S", "4e", 0.1567, 0.6806, 0.2135], ["S", "4e", 0.1634, 0.6064, 0.6367], ["S", "4e", 0.2216, 0.0396, 0.376], ["S", "4e", 0.2752, 0.1114, 0.117], ["S", "4e", 0.3376, 0.2434, 0.8575], ["S", "4e", 0.3445, 0.0287, 0.7924], ["S", "4e", 0.4119, 0.6717, 0.8961]], "relaxed_in": "r²SCAN", "starting_structure": "a measured one from the Crystallography Open Database", "before_relaxation": {"space_group": "P2_1/c", "cell": {"a": 6.72, "b": 16.101, "c": 11.436, "beta": 90.88}, "sites": [["Ge", "4e", 0.157, 0.1531, 0.2787], ["Ge", "4e", 0.1734, 0.6927, 0.7777], ["Ge", "4e", 0.3286, 0.1514, 0.7202], ["Ge", "4e", 0.3396, 0.5026, 0.7057], ["S", "4e", 0.0728, 0.1681, 0.6], ["S", "4e", 0.1687, 0.6773, 0.2141], ["S", "4e", 0.1767, 0.6091, 0.6236], ["S", "4e", 0.221, 0.037, 0.3774], ["S", "4e", 0.2708, 0.1126, 0.1067], ["S", "4e", 0.3274, 0.2436, 0.8631], ["S", "4e", 0.3339, 0.0255, 0.7989], ["S", "4e", 0.4211, 0.6684, 0.902]]}}, "measured": ["Measured at an unlisted temperature: a = 6.720 Å, b = 16.101 Å, c = 11.436 Å and β = 90.88° (Dittmar and Schäfer, Acta Crystallographica B 31, 2060, 1975; COD 2106673). The relaxed volume is 8.4% larger. In the measured cell, the relaxed fractional coordinates put every atom within 0.19 Å of its measured place."], "notes_on_the_results": {"notes": ["Relaxed GeS₂: space group P2_1/c, 48 atoms in the primitive cell, 27.94 Å³ per atom, 2.71 g/cm³", "Neighbours: Ge1, Ge2, Ge3 and Ge4 have 4 S at 2.22 to 2.24 Å [GeS₄ tetrahedron, angles 98 to 116°]. S1, S2, S3, S4, S5, S6, S7 and S8 have 2 Ge at 2.22 to 2.24 Å (82 to 102° apart). The shortest Ge–Ge distance is 2.92 Å.", "The strongest bonds, judged by their lengths, form layers, and the shortest contact between those is S–S at 3.64 Å.", "DFT ends in this structure both from the starting structure and from a learned potential's guess.", "Formation energy: −0.402 eV per atom, from Ge (space group Fd-3m) and orthorhombic S₈ (space group Fddd).", "Magnetism: no moments survive from a start with parallel spins.", "Band gap (r²SCAN): 2.73 eV, direct, at Γ. The valence bands are as high at the zone-boundary point k = (0, 0, 0.5), to within 0.01 eV. Here k is in the reciprocal axes of the conventional cell."]}, "run_times": {"this_calculation": ["The learned potential PET-MAD, first guess at the structure, which DFT may not use (48 atoms): 14 s on 4 vCPUs (Intel Xeon).", "r²SCAN single point, 2 runs (48 atoms, 8 k-points, spin-polarised): 17 to 30 s each on 16 vCPUs (AMD EPYC).", "r²SCAN relaxation, 3 runs (48 atoms): from 29 s (36 k-points, 2 steps) to 46 s (6 k-points, 6 steps) on 16 vCPUs, summing to 1.8 min.", "r²SCAN single point with band energies, 2 runs (48 atoms, 8 k-points): 17 s (bands at 10 k-points) and 2.0 min (bands at 28 k-points) on 16 vCPUs.", "Together these used 79 vCPU-minutes."]}}